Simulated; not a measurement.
{"formula": "Zr3Sn2Se8", "space_group": "C2/m", "property": "point defect", "of": {"defect": "Sn on Se's site", "site": ["Se", "4i", 0.1093, 0, 0.3982]}, "method": {"name": "DD-RSH-CAM supercell at one k-point, with the atoms held where r²SCAN+rVV10 left them after a search in PBEsol, and corrected for its size", "program": "VASP 6.6.1, with our DFT code for the band gap and the permittivities, and pydefect 0.10.1 for the correction"}, "notes": ["Charges from +4 to −2 were calculated, in a supercell of 52 atoms whose images lie 10.2 Å apart. There, at one mean-value k-point, away from Γ, VASP relaxed 25 defect structures with PBEsol, and then, with r²SCAN+rVV10, the best at each charge that the defect held. A relaxation stops, often at its first step in the second functional, once it is predicted to gain under 4 meV more in the first or 8 meV in the second, and that gain is counted. One that runs out of steps may have up to 50 meV left. The size correction (after Kumagai and Oba) uses a static permittivity of 35 to 97 by axis. Of three sites it is on the one that is lowest at a charge of −2, by 0.03 and 0.19 eV in PBEsol. Its other charges were started only there, and on another site its levels may differ."], "caution": "Some of these results are doubtful; see the notes after them.", "values": {"host_band_gap_eV": 0.85, "further_charges_may_be_stable": true}, "structure": {"cell": {"a": 14.494, "b": 7.68, "c": 6.749, "beta": 107.25}, "sites": [["Zr", "2a", 0, 0, 0], ["Zr", "4h", 0, 0.2623, 0.5], ["Sn", "4i", 0.2513, 0, 0.8341], ["Se", "4i", 0.1093, 0, 0.3982], ["Se", "4i", 0.3835, 0, 0.5614], ["Se", "8j", 0.1119, 0.2426, 0.9013]], "relaxed_in": "r²SCAN+rVV10", "starting_structure": "a calculated one from the Alexandria database"}, "ground_state": {"method": "r²SCAN+rVV10", "program": "our DFT code", "energy_above_hull_meV_per_atom": 82, "magnetic_order": "none"}, "notes_on_the_results": {"notes": ["VASP then ran DD-RSH-CAM on seven of the defect's structures and on the perfect cell, with the atoms held. Those are the states that were stable in r²SCAN or might become so, and the hybrid hasn't tested any other charge. The valence-band top is the perfect cell's highest level, moved by r²SCAN's step from its k-point to the true top, and the gap of 0.9 eV is DD-RSH-CAM's by our DFT code. These values leave out spin–orbit coupling, which hardly changes the ground state's gap. DD-RSH-CAM's share of exact exchange falls from 100% at short range to 8% at long range, which is the inverse of the crystal's electronic permittivity, and is half way between at 0.4 Å. Where a band edge is made of d levels whose shell isn't full, DD-RSH-CAM's gap can be far too wide: by 1 to 3 eV in the monoxides from MnO to NiO (Liu et al., 2020, J. Phys.: Condens. Matter 32, 015502). In our tests it is 0.7 eV too wide in TiO₂, whose shell is empty, and in LiCoO₂, whose cobalt has no moment, it is 6.5 eV where HSE06 gives 4.2.", "As the Fermi level rises through the gap, the defect's charge goes from +4 to +3, then +2, then +1, then 0, then −2. (+4/+3) lies 0.19 eV above the valence-band top and 0.66 eV below the conduction-band bottom. (+3/+2) lies 0.47 eV above the valence-band top and 0.38 eV below the conduction-band bottom. (+2/+1) lies 0.60 eV above the valence-band top and 0.25 eV below the conduction-band bottom. (+1/0) lies 0.60 eV above the valence-band top and 0.25 eV below the conduction-band bottom. (0/−2) lies 0.64 eV above the valence-band top and 0.21 eV below the conduction-band bottom. It takes more than one electron at once, but there the charge −1 lies 0.03 eV higher, so near that a negative U isn't shown.", "Counting from the valence-band top, the study from r²SCAN+rVV10's energies, in HSE06's gap of 0.9 eV, has (+4/+3) at 0.13 eV; (+3/+1) at 0.39 eV; (+1/0) at 0.47 eV; (0/−2) at 0.53 eV. That puts (+4/+3) 0.77 eV, (+3/+1) 0.51 eV, (+1/0) 0.43 eV and (0/−2) 0.37 eV below HSE06's conduction-band bottom.", "At a charge of −2, it has 3 Zr at 2.78 to 2.94 Å, 1 Sn at 2.90 Å and 1 Se at 3.36 Å, where Se had 3 Zr at 2.68 to 2.77 Å and 1 Sn at 3.05 Å, and lies 0.5 Å off the site. At a charge of 0, with two unpaired electrons and 41% of the atoms' spin on one Sn, it has 1 Sn at 2.94 Å, 3 Zr at 2.99 to 3.16 Å and 1 Se at 3.19 Å, where Se had 3 Zr at 2.68 to 2.77 Å and 1 Sn at 3.05 Å, and lies 0.5 Å off the site. At a charge of +1, with one unpaired electron and 46% of the atoms' spin on one Sn, it has 1 Se at 2.82 Å, 1 Sn at 2.96 Å and 3 Zr at 3.10 to 3.32 Å, where Se had 3 Zr at 2.68 to 2.77 Å and 1 Sn at 3.05 Å, and lies 0.7 Å off the site. At a charge of +2, it has 2 Se at 2.73 to 2.90 Å, 2 Zr at 3.00 Å and 1 Sn at 3.11 Å, where Se had 3 Zr at 2.68 to 2.77 Å and 1 Sn at 3.05 Å (of which 1 Zr is now 3.94 Å away), and lies 1.0 Å off the site, and one Zr atom has moved 0.8 Å away from the defect's site. At a charge of +3, with one unpaired electron and 37% of the atoms' spin on one Sn, it has 3 Se at 2.80 to 3.10 Å, 1 Sn at 3.28 Å and 1 Zr at 3.39 Å, where Se had 3 Zr at 2.68 to 2.77 Å and 1 Sn at 3.05 Å (of which 2 Zr are now 3.44 to 4.82 Å away and 1 Sn is now 3.52 Å away), and lies 1.7 Å off the site.", "That near the valence-band top, and at so high a charge, (+4/+3) may not lie in the gap at all, given the error of the correction for the cell's size. That near the conduction-band bottom, and at so high a charge, (0/−2) may not lie in the gap at all, given the error of the correction for the cell's size.", "No charge more positive than +4 was calculated, though it may reach one, so a level may be missing. Each charge's spin was chosen at a k-point that splits degenerate levels, and in PBEsol unless another came close there, so a higher one may be the true one. Only the nearest neighbours are listed, so longer bonds may be left out.", "In r²SCAN another spin lay about as low at a charge of 0. The hybrid wasn't run with that spin, so such a charge may be more stable than it seems here.", "The charges +2 and +1 are stable by 0.07 eV at most, which is within this method's error, so they may not all be stable.", "The remaining notes are on the crystal's structure and ground state.", "At its size, the gap in r²SCAN+rVV10 is typically 20 to 40% too narrow, by our tests, and can be under half the real one."], "on_the_method": {"known_error": "This sort of defect wasn't checked systematically, but donors' levels deeper than 0.1 eV were 0.4 eV from measured ones on average, and anion vacancies' 0.2 eV."}}, "run_times": {"this_property": ["Our DFT code, r²SCAN DFPT permittivity and Born charges with their ground state (13 atoms, 72 k-points, 252-point k-mesh for the density and further k-points of its own for the field's response): 6.1 min on 16 vCPUs (Intel Xeon).", "Our DFT code, RPA@r²SCAN dielectric matrix at one q-point with its ground state (13 atoms, 2 k-points, 1,496 empty bands, 150 eV screening cutoff): 63 s on 16 vCPUs (Intel Xeon).", "Our DFT code, DD-RSH-CAM single point (13 atoms, 48 k-points): 3.4 min on 16 vCPUs (AMD EPYC).", "Our DFT code, DD-RSH-CAM's screened stand-in single point with band energies (13 atoms, 48 k-points, bands at 3 k-points): 6.7 min on 16 vCPUs (Intel Xeon).", "Our DFT code, r²SCAN single point, 2 runs (13 atoms): 13 s (30 k-points) and 20 s (120 k-points) on 4 vCPUs (Intel Xeon).", "Our DFT code, r²SCAN single point with band energies, 2 runs (13 atoms, 72 k-points): 12 s (bands at 37 k-points) and 16 s (bands at 117 k-points) on 16 vCPUs (AMD EPYC).", "Our DFT code, r²SCAN single point with band energies, 2 runs (13 atoms): 17 s (60 k-points, bands at 4 k-points) and 19 s (72 k-points, bands at 17 k-points) on 4 vCPUs.", "Our DFT code, HSE06 single point with band energies (13 atoms, 48 k-points, bands at 3 k-points): 7.1 min on 16 vCPUs (Intel Xeon).", "Our DFT code, r²SCAN DFPT Γ-point phonons, permittivity and Born charges with their ground state (13 atoms, 72 k-points, 252-point k-mesh for the density and further k-points of its own for the field's response): 5.4 min on 16 vCPUs (Intel Xeon).", "pydefect, finite-size charge corrections, 34 runs: 2 to 3 s each on 4 vCPUs, summing to 74 s.", "Its runs, timed or not, include those on the perfect crystal, and the semilocal search for the defect's structures."]}}